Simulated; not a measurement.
{"formula": "Na3Rh3SnO8", "space_group": "R-3m", "property": "band gap", "method": {"name": "HSE06, without phonons or spin–orbit coupling, but for the values that name the coupling", "program": "dft", "known_error": "In our tests on 13 compounds of Ru, Rh or Os without moments, to which it gave under 2.3 eV, HSE06's gap was always wider than the measured one, by 0.35 eV on average."}, "notes": ["If this gap lies between the filled and the empty d levels of Rh, excitations within that shell can absorb light far below it.", "The change that spin–orbit coupling makes to the gap is from HSE06 made self-consistent with it.", "Coordinates of k are in the reciprocal axes of the conventional cell."], "values": {"band_gap_eV": 3.13, "gap_type": "direct", "valence_top_at": "zone-boundary point k = (0, 0.5, 1)", "conduction_bottom_at": "zone-boundary point k = (0, 0.5, 1)", "least_direct_gap_eV": 3.13, "band_gap_with_spin_orbit_eV": 3.14, "least_direct_gap_with_spin_orbit_eV": 3.14}, "structure": {"cell": {"a": 6.184, "c": 16.062}, "sites": [["Na", "9d", 0.5, 0, 0.5], ["Rh", "9e", 0.5, 0, 0], ["Sn", "3a", 0, 0, 0], ["O", "6c", 0, 0, 0.2683], ["O", "18h", 0.1669, 0.8331, 0.6004]], "relaxed_in": "r²SCAN", "starting_structure": "a calculated one from the Alexandria database"}, "ground_state": {"method": "r²SCAN", "program": "dft", "energy_above_hull_meV_per_atom": 41, "band_gap_eV": 1.64, "band_gap_with_spin_orbit_eV": 1.65, "magnetic_order": "none"}, "run_times": {"this_property": ["HSE06 single point (15 atoms, 4×4×4 k-mesh): 8 s on 16 vCPUs (AMD EPYC).", "HSE06 single point with band energies (15 atoms, 25 k-points, bands at 1 k-point): 14 s on 16 vCPUs (Intel Xeon).", "HSE06+SOC single point with band energies (15 atoms, 25 k-points, bands at 1 k-point): 98 s on 16 vCPUs (Intel Xeon).", "Together these used 32 vCPU-minutes."]}}